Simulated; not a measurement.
{"formula": "Ca6PuO8", "space_group": "Fm-3m", "property": "effective masses", "method": {"name": "r²SCAN without spin–orbit coupling or phonons, as the bare bands' conductivity masses, averaged over each edge's carriers at 300 K", "program": "The DFT code and BoltzTraP2 26.3.1"}, "notes": ["The distance to the next band is the least at one k-point, among the states within 0.1 eV of the edge.", "A density-of-states mass is that of one band with both spins which would hold as many carriers.", "The moments are held in their order, which a real crystal may have lost at 300 K. Another order, even of nearly the same energy, can halve or double a heavy mass.", "Values are capped at 50 mₑ. A heavier mass is only rough, and the interpolation's noise can make it far too light.", "In reality an actinide's 5f bands are much changed by spin–orbit coupling and by correlation, which are left out, so the figures for any edge that is made of them are only a rough guide.", "The remaining notes are on the crystal's structure and ground state.", "A partly filled 5f shell has several states in r²SCAN, and a calculation can end in one that is up to 0.1 eV per atom above the lowest, with another gap and another ranking of the magnetic orders.", "r²SCAN puts the filled 5f levels of plutonium too high and the empty ones too low, so the real gap may be much wider than r²SCAN's, as it was by 1.5 to 2 eV in our tests of three dioxides.", "With spin–orbit coupling a gap in r²SCAN is usually too narrow, so it needn't be nearer the real one than the gap without.", "r²SCAN can choose the wrong magnetic order, or give one to a crystal that really has none."], "caution": "Some of these results are doubtful; see the notes after them.", "structure": {"cell": {"a": 9.648}, "sites": [["Ca", "24d", 0, 0.25, 0.25], ["Pu", "4a", 0, 0, 0], ["O", "8c", 0.25, 0.25, 0.25], ["O", "24e", 0.2286, 0, 0]], "relaxed_in": "r²SCAN", "starting_structure": "a calculated one from the Alexandria database"}, "values": {"electron_mass_mₑ": 2.9, "electron_density_of_states_mass_mₑ": 4.2, "effective_density_of_conduction_states_at_300_K_per_cm3": 2.1e+20, "conduction_bottom_at": "L", "distance_to_the_next_conduction_band_of_its_spin_eV": 0.15, "distance_to_the_conduction_bottom_of_the_other_spin_eV": 1.02, "hole_mass_mₑ": "over 50", "hole_density_of_states_mass_mₑ": 14, "effective_density_of_valence_states_at_300_K_per_cm3": 1.3e+21, "valence_top_at": "Γ", "distance_to_the_next_valence_band_of_its_spin_eV": 0.33, "distance_to_the_valence_top_of_the_other_spin_eV": 2.42}, "ground_state": {"method": "r²SCAN", "program": "dft", "energy_above_hull_meV_per_atom": 76, "magnetic_order": "ferromagnetic", "kind_of_order_is_decided_in_this_method": false}, "notes_on_the_results": {"notes": ["Holes, whose edge lies at Γ: 140 mₑ in all directions. Their density-of-states mass, that of one band with both spins which would hold as many carriers as all their valleys do, is 14.1 mₑ. At the edge's own wavevector, the next band of its spin lies 0.33 eV lower. Among the states within 0.1 eV of the edge, that vertical distance is no smaller. The other spin's edge lies about 2.42 eV lower.", "The gap of these bands, 1.14 eV, is well under HSE06's, 3.61, so their edges may be other states than the real ones, or have other shapes.", "The remaining notes are on the crystal's structure and ground state.", "The ground state's moments on plutonium are the spins alone, without the orbital moments that spin–orbit coupling brings. The real moments on plutonium, and their order, may be quite different, or they may vanish.", "The magnetic order is undecided, since the lowest states are too close to rank with confidence.", "The gap depends on the order: in r²SCAN and on the same k-points, another state, with opposed spins and no net moment, has a gap that is 0.15 eV wider."], "on_the_method": {"known_error": "We have no test on magnets or on bands as narrow as its holes', whose masses depend strongly on the functional, and whose real carriers often hop as small polarons."}}, "run_times": {"this_property": ["r²SCAN single point with band energies, 5 runs (15 atoms, 6×6×6 k-mesh, spin-polarised): from 17 s (bands at 16 k-points) to 55 s (bands at 320 k-points) on 16 vCPUs (Intel Xeon), summing to 3.1 min.", "BoltzTraP2, band interpolation and Boltzmann transport (15 atoms, 7 bands, 128 irreducible k-points): 8 s on 4 vCPUs (Intel Xeon).", "Together these used 50 vCPU-minutes."]}}